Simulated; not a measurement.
{"formula": "Sr3BiAs", "space_group": "Pmmn", "property": "refractive index and optical absorption", "method": {"name": "r²SCAN+rVV10 by independent particles, moved to HSE06's gap, without excitons, local fields, phonons or spin–orbit coupling", "program": "dft", "known_error": "In our tests on 54 crystals with direct gaps over 1.2 eV, it missed the refractive index measured below the gap by 3% on average, while Abbe numbers were about a quarter too high, and absorption near the edge was often only half the measured."}, "notes": ["If p, d or f levels of Bi form a band edge, spin–orbit coupling mixes them, which can brighten a weak or forbidden transition, though not one that parity forbids, and can shrink the spread between polarisations.", "The onsets share the error of HSE06's gap. In our tests on 56 compounds of Tl, Pb or Bi, HSE06 without spin–orbit coupling missed the measured gap by 0.5 eV on average, and was usually too wide.", "The remaining notes are on the crystal's structure and ground state.", "Without spin–orbit coupling, the gap in r²SCAN+rVV10 of a compound of Pb, Bi or Po can be far wider than the real one, as it is in PbTe and Bi₂Te₃.", "With spin–orbit coupling a gap in r²SCAN+rVV10 is usually too narrow, so it needn't be nearer the real one than the gap without."], "caution": "Some of these results are doubtful; see the notes after them.", "structure": {"origin_choice": 2, "cell": {"a": 4.816, "b": 7.645, "c": 9.748}, "sites": [["Sr", "2a", 0.25, 0.25, 0.0714], ["Sr", "4e", 0.25, 0.012, 0.6596], ["Bi", "2b", 0.25, 0.75, 0.1524], ["As", "2a", 0.25, 0.25, 0.3938]], "relaxed_in": "r²SCAN+rVV10", "starting_structure": "a guess, made by putting other elements into another crystal's structure, and relaxing or resizing it with learned potentials"}, "values": {"refractive_index_at_long_wavelengths": 2.98, "electronic_permittivity": 8.87, "refractive_index_at_589_nm": 3.83, "refractive_index_at_589_nm_by_polarisation": {"along a": 3.43, "along b": 3.98, "along c": 4.1}, "birefringence_at_long_wavelengths": 0.115, "birefringence_at_589_nm": 0.677, "abbe_number": null, "onset_of_direct_absorption_at_1_per_μm_eV": 1.36, "onset_above_band_gap_eV": 0.16, "onset_of_direct_absorption_at_10_per_μm_eV": 1.91, "direct_absorption_at_589_nm_per_μm": 20, "efficiency_of_an_ideal_solar_cell_0.5_μm_thick_by_direct_absorption_percent": 27.9}, "ground_state": {"method": "r²SCAN+rVV10", "program": "dft", "energy_above_hull_meV_per_atom": 0, "magnetic_order": "none"}, "notes_on_the_results": {"notes": ["Every transition is moved up by 0.11 eV, which makes the least direct gap 1.25 eV, as in HSE06. The band gap in HSE06 is 1.19 eV, and without phonons nothing is absorbed between the two.", "The transition across r²SCAN+rVV10's least direct gap, at Γ, is forbidden or nearly so: its Kane energy 2|p|²/m is under 0.01 eV. The first transition at that point whose mean Kane energy is 1 eV or more lies 0.07 eV higher.", "Some polarisation reaches 1 per μm at 1.33 eV, and at 1.70 eV all of them do, a spread of 0.37 eV. By axis, it is first reached at 1.34 eV along a, 1.33 eV along b and 1.70 eV along c.", "Up to 8 eV, the mean ε₂, smoothed, has peaks of 13 at 2.9 eV and 8.9 at 4.0 eV.", "Light of 589 nm lies above the direct gap, so the index there is the real part of a complex one, which we haven't tested and which can change fast with the wavelength. The mean index doesn't rise from 656 nm to 486, where it is 4.02 and 3.45, so it has no Abbe number.", "Sunlight (AM1.5G) offers 40.3 mA/cm² above the band gap of 1.19 eV, of which a film 500 nm thick on a mirror, with no reflection at its front, absorbs 33.9 by direct transitions. With only the radiative loss of a perfect absorber with that gap, a film's efficiency would be 27.9%.", "Spin–orbit coupling, which is left out, narrows the least direct gap by 0.29 eV, and may move the onsets by as much. A solar cell's efficiency could be far from this one.", "The remaining notes are on the crystal's structure and ground state.", "Learned potentials relaxed some other structures of this formula and put them higher, and DFT didn't calculate them, so one may still be lower."]}, "run_times": {"this_property": ["HSE06 single point with band energies (10 atoms, 54 k-points, bands at 6 k-points): 34 s on 16 vCPUs (AMD EPYC).", "r²SCAN+rVV10 single point with independent-particle optics, 2 runs (10 atoms, 54 k-points): 47 s (1 k-point for the optics, 48 empty bands) and 8.2 min (92 empty bands) on 4 vCPUs (AMD EPYC).", "Together these used 45 vCPU-minutes."]}}